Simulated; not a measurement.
{"formula": "Pt3CuBe2", "space_group": "P4/mmm", "property": "plasma frequency and Fermi velocity", "method": {"name": "r²SCAN", "program": "The DFT code and BoltzTraP2 26.3.1", "known_error": "In our tests on 28 metals, its plasma frequencies missed the measured ones by 13% in the median and were mostly too high, most of all in the magnets Fe and FeSn, at 1.7 and 2.6 times the measured."}, "notes": ["BoltzTraP2 interpolated the bands from 270 irreducible k-points. The sums over the Fermi surface are at 300 K, without spin–orbit coupling. The plasma frequency is Drude's, unscreened. All electrons are taken to have one mean free path λ, which isn't calculated. Correlations that make electrons heavier are left out."], "values": {"plasma_frequency_eV": 6.4, "rms_fermi_velocity_1e5_m_per_s": 8.66, "resistivity_times_mean_free_path_1e-16_ohm_m2": 11.5, "lowest_plasma_frequency_eV": 6.38, "highest_plasma_frequency_eV": 6.41, "resistivity_times_mean_free_path_along_best_axis_1e-16_ohm_m2": 10.5, "resistivity_times_mean_free_path_along_worst_axis_1e-16_ohm_m2": 12.0}, "structure": {"cell": {"a": 2.794, "c": 9.248}, "sites": [["Pt", "1a", 0, 0, 0], ["Pt", "2g", 0, 0, 0.3067], ["Cu", "1d", 0.5, 0.5, 0.5], ["Be", "2h", 0.5, 0.5, 0.1612]], "relaxed_in": "r²SCAN", "starting_structure": "a calculated one from the Open Quantum Materials Database"}, "ground_state": {"method": "r²SCAN", "program": "dft", "energy_above_hull_meV_per_atom": 0, "magnetic_order": "none"}, "notes_on_the_results": {"notes": ["The plasma frequency is 6.41 eV in the ab plane and 6.38 along c, with a root mean square of 6.40. On their own k-mesh, these sums have 0.25 states per eV and atom at the Fermi level.", "The resistivity times λ is 12.0 × 10⁻¹⁶ Ω m² in the ab plane and 10.5 along c, with a harmonic mean of 11.5."]}, "run_times": {"this_property": ["r²SCAN single point with band energies, 3 runs (6 atoms, 588 k-points): from 10 s (bands at 110 k-points) to 17 s (bands at 320 k-points) on 4 vCPUs (Intel Xeon), summing to 38 s.", "BoltzTraP2, band interpolation and Boltzmann transport, 2 runs (6 atoms, 8 bands): 16 s (270 irreducible k-points) and 17 s (110 irreducible k-points) on 4 vCPUs (Intel Xeon).", "Together these used 4.7 vCPU-minutes."]}}